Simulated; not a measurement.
{"property": "hyperfine couplings of a paramagnetic defect, as ESR and ENDOR would see them", "host": "monoclinic ZrO₂", "formula": "ZrO2", "defect": "Tc on a site of Zr", "symbol": "Tc_Zr", "charge": 0, "spin_S": "3/2", "method": "Every coupling is calculated by DFT, and not measured, in the plane-wave PAW program VASP 6.6.1 (a patched build), with the tensors as in Szász, Hornos, Marsman and Gali (Phys. Rev. B 88, 075202). Each is under its method's name: the screened hybrid HSE06; DD-PBE0, an unscreened hybrid with a share of 1/ε∞ = 0.206 of exact exchange (with ε∞ from r²SCAN in our DFT code); the meta-GGA r²SCAN; or the GGA PBEsol. With less exact exchange a trapped carrier tends to spread further. The cell has 144 sites, on r²SCAN's lattice from our DFT code, with the Γ point alone, a cutoff of 400 eV and the PAW files O, Tc_sv_GW and Zr_sv_GW. The starting structure and the spin came from an earlier search over sites, shapes and spins, in r²SCAN and HSE06 in our DFT code. HSE06 relaxed it at that spin, aiming at forces under 0.05 eV/Å. Each method was then made self-consistent at that one structure and spin, from HSE06's orbitals. The contact term includes VASP's perturbative term for the core's polarisation at O and Tc, which VASP finds with a GGA's potential in every method. It leaves out the frozen core's polarisation at Zr. No zero-field splitting is given, since this method can't give one for spins on heavier atoms or on separate anions. The calculation is scalar-relativistic, with no spin–orbit coupling, and so has no g shift and no orbital term. It has no vibrations either. Nuclear spins, moments and abundances are from EasySpin's table, after Stone (IAEA INDC(NDS)-0658 and 0650).", "lab_check": "For transition-metal guests' own nuclei, the method missed its check against 28 measured couplings: HSE06's median error in a coupling's size was 39%, with 8 within 30%. DD-PBE0's was 39%, r²SCAN's 51% and PBEsol's 48%. Even the 16 d³ and d⁵ ions of V to Fe, which have little orbital moment, were all too small in size in HSE06, by 30 to 57%. The 5 d⁷ and d⁸ ions of Co, Ni and Cu, whose orbital term is left out, were all too large, by 15 to 216%. For nuclei other than transition-metal guests' own, the method passed its check against 73 measured couplings of 45 centres: HSE06's median error in a coupling's size was 7%, with 65 within 30%. DD-PBE0's was 7%, r²SCAN's 10% and PBEsol's 19%. HSE06's median error in 16 measured quadrupole couplings' sizes was 8%, and 58 of 71 centres had the point group of their source's model. Signs weren't checked, and many of the measured values were read from abstracts or from others' tables. Another 8 measured centres have no finished calculation.", "known_error": "In tests in HSE06 on a few centres, the largest coupling of the atom with the most spin changed by up to 7% in a cell twice as large (5 centres, in SiC, AlN, Si₃N₄ and HfO₂), by up to 3% with a higher cutoff and finer grids (9 centres), and by under 1% when relaxed further (10). In the first two of those tests, weaker couplings changed by up to 11% and 6%. All of those were at the Γ point. For five more centres in smaller cells of InGaZnO₄, In₂O₃ and ZnO, three of them at a mean-value point, the higher cutoff and finer grids changed none by over 4%. In narrower gaps the spin reaches further, and the errors are larger: for Se⁺ in Si, in PBEsol, 512 sites on a mesh changed the nearest Si's coupling by about 20%, and a weaker one by over a factor of two. Each PAW file was tested on a few small radicals or free ions, against all-electron X2C in PySCF in the same functional, with the coupling's operator by our own code. Each isotope below has VASP's error in a for the worst test with s-like spin, and for the worst with pure p or d spin, whose a comes from polarisation alone, where there was such a test. Those errors are percentages of the all-electron HSE06 value, and a positive one lies on the side away from zero. With p or d spin, much of r²SCAN's and PBEsol's difference from HSE06 in a is this error in the core's treatment, so b and the atoms' spins compare the functionals more fairly. The field gradients weren't tested in that way. Quadrupole couplings of B, Zn, Ga, Ge and In may be somewhat off. Searching 47 defects again, with three times the random moves, found a state that was over 0.1 eV lower at 5 of their 154 stable charges (3%), all in oxides.", "definitions": "Couplings are for H = S·A·I, with the state's whole spin S, and include the sign of the isotope's magnetic moment. The isotropic part a is the contact term. The axial part b is half of the dipolar principal value of largest size, so an axial tensor has a + 2b along its axis and a − b across it. At g = 2, 28.0 MHz splits a line by 1 mT. Vzz is the electric field gradient's principal value of largest size, and η is |Vxx − Vyy|/|Vzz|. In the methods other than HSE06, b and Vzz are from the principal values whose axes lie nearest to HSE06's. An atom's spin is the net spin, in electrons, of all the space that is nearer to it than to any other atom, so a vacancy's is shared among its neighbours. The parts by angular momentum are those within its PAW sphere, which misses much of a diffuse orbital and can take in some of a neighbour's. Places are in Å from the defect's middle. They and the axes are in the Cartesian frame of the primitive cell below. A small v is a vacancy.", "notes": ["Spin lies in the d shell of Tc. Except in high-spin d⁵ and octahedral d³, the missing orbital term can change its couplings by up to a factor of three, or even their sign.", "A small a of Zr is rough, and wasn't used in finding the point group. The couplings were calculated with VASP's fine grid doubled. "], "structure_in_HSE06": {"in_words": "One Tc lies on a 7-fold site of Zr, with 6 O at 1.94 to 2.16 Å.", "atoms_as_element_x_y_z_spin": ["Tc 0.00 0.00 0.00 2.45", "O -1.64 1.03 -0.10 0.12", "O -0.70 -0.75 -1.68 0.07", "O -1.01 -1.49 0.91 0.09", "O 1.12 1.44 -1.02 0.05", "O 1.61 -1.18 -0.72 0.06", "O 0.76 1.27 1.57 0.06", "O 1.37 -1.30 2.02 0.03"]}, "spin_on_all_atoms_by_element": {"HSE06": {"O": 0.5, "Tc": 2.45, "Zr": 0.05}, "DD-PBE0": {"O": 0.52, "Tc": 2.42, "Zr": 0.06}, "r²SCAN": {"O": 0.55, "Tc": 2.38, "Zr": 0.07}, "PBEsol": {"O": 0.64, "Tc": 2.26, "Zr": 0.1}}, "isotopes": {"⁹⁹Tc": {"I": "9/2", "γ/2π_MHz/T": 9.629, "Q_barn": -0.129, "natural_abundance_percent": 0.0, "tests_on_radicals": {"with pure d spin": {"all_electron_a_in_HSE06_MHz": -621, "VASP's_error_percent": {"HSE06": 1, "r²SCAN": 2, "PBEsol": 0}}}}, "¹⁷O": {"I": "5/2", "γ/2π_MHz/T": -5.774, "Q_barn": -0.0256, "natural_abundance_percent": 0.038, "tests_on_radicals": {"with s-like spin": {"all_electron_a_in_HSE06_MHz": -275, "VASP's_error_percent": {"HSE06": 3, "r²SCAN": 15, "PBEsol": 6}}, "with pure p spin": {"all_electron_a_in_HSE06_MHz": -58.8, "VASP's_error_percent": {"HSE06": 5, "r²SCAN": 69, "PBEsol": 19}}, "VASP's_error_in_b_in_HSE06_percent": 2}}, "⁹¹Zr": {"I": "5/2", "γ/2π_MHz/T": -3.975, "Q_barn": -0.176, "natural_abundance_percent": 11.22, "tests_on_radicals": {"with pure d spin": {"all_electron_a_in_HSE06_MHz": 241, "VASP's_error_percent": {"HSE06": 16, "r²SCAN": 58}}, "with s-like spin": {"all_electron_a_in_HSE06_MHz": -255, "VASP's_error_percent": {"HSE06": -12, "r²SCAN": -9, "PBEsol": -10}}, "VASP's_error_in_b_in_HSE06_percent": 0}}}, "about_the_shells": "No symmetry was imposed on the runs. The approximate point group has those of the crystal's operations that keep the nearby atoms within 0.07 Å (0.2 Å in a flexible network, if its bonds match), and the main spins and their couplings within 15%, in HSE06 or on a mesh if one was run. Spins and tensors are averaged over it, since the supercell and its k-point often have less symmetry than the defect. Where they split like nuclei by more than that, the group found is too low. A shell is the nuclei of one element that lie about as far from the defect's middle and whose principal values match within about 5% of the largest, by symmetry or by chance. Its values are their mean, and its place, neighbours and axis are those of one of them. Only the defect's own atoms, those with the most spin and the most strongly coupled are given, and none that lies nearly as close to the defect's image in the next cell. The values are for one frozen structure, whose spin can be gathered on fewer atoms than ESR finds. A real centre that hops or tunnels between like distortions shows their average, and one on another of the host's sites may differ.", "approximate_point_group": "C1", "shells": [{"nucleus": "⁹⁹Tc", "count": 1, "role": "the defect's own and the one with the most spin in HSE06", "place_Å": "0.00 0.00 0.00", "neighbours": "6 O at 1.94 to 2.16 Å", "spin_on_each_atom": {"HSE06": 2.449, "DD-PBE0": 2.425, "r²SCAN": 2.382, "PBEsol": 2.263}, "spin_in_its_sphere_in_HSE06": {"s": 0.01, "p": 0.009, "d": 2.311, "f": 0.002}, "isotropic_a_MHz": {"HSE06": -341, "DD-PBE0": -339, "r²SCAN": -333, "PBEsol": -223}, "core's_part_of_a_in_HSE06_MHz": -80.2, "axial_b_MHz": {"HSE06": 7.8, "DD-PBE0": 7.96, "r²SCAN": 6.99, "PBEsol": 8.9}, "principal_values_in_HSE06_MHz": [-354, -343, -325], "axis_of_b_in_HSE06": "0.49 -0.48 0.73", "quadrupole_coupling_eQVzz/h_MHz": {"HSE06": -11.7, "DD-PBE0": -11.5, "r²SCAN": -11.6, "PBEsol": -10.0}, "η_in_HSE06": 0.31}, {"nucleus": "¹⁷O", "count": 1, "place_Å": "1.37 -1.30 2.02", "from_the_nearest_atom_with_the_most_spin_Å": 2.77, "neighbours": "3 Zr at 2.08 to 2.16 Å", "spin_on_each_atom": {"HSE06": 0.033, "DD-PBE0": 0.034, "r²SCAN": 0.034, "PBEsol": 0.04}, "spin_in_its_sphere_in_HSE06": {"s": 0.002, "p": 0.021}, "isotropic_a_MHz": {"HSE06": -5.99, "DD-PBE0": -6.0, "r²SCAN": -6.74, "PBEsol": -6.21}, "core's_part_of_a_in_HSE06_MHz": 1.1, "axial_b_MHz": {"HSE06": -1.72, "DD-PBE0": -1.74, "r²SCAN": -1.81, "PBEsol": -1.84}, "principal_values_in_HSE06_MHz": [-9.44, -4.35, -4.2], "axis_of_b_in_HSE06": "0.48 -0.51 0.71", "quadrupole_coupling_eQVzz/h_MHz": {"HSE06": 1.7, "DD-PBE0": 1.66, "r²SCAN": 1.59, "PBEsol": 1.38}, "η_in_HSE06": 0.39}, {"nucleus": "⁹¹Zr", "count": 1, "place_Å": "-2.45 0.37 -2.02", "from_the_nearest_atom_with_the_most_spin_Å": 3.19, "neighbours": "7 O at 2.05 to 2.26 Å", "spin_on_each_atom": {"HSE06": 0.003, "DD-PBE0": 0.003, "r²SCAN": 0.004, "PBEsol": 0.007}, "spin_in_its_sphere_in_HSE06": {"s": 0.003, "p": 0.001, "d": 0.001}, "isotropic_a_MHz": {"HSE06": -6.58, "DD-PBE0": -6.75, "r²SCAN": -6.08, "PBEsol": -7.86}, "axial_b_MHz": {"HSE06": -0.6, "DD-PBE0": -0.61, "r²SCAN": -0.58, "PBEsol": -0.7}, "principal_values_in_HSE06_MHz": [-7.78, -6.23, -5.71], "axis_of_b_in_HSE06": "0.77 -0.12 0.63", "quadrupole_coupling_eQVzz/h_MHz": {"HSE06": -20.0, "DD-PBE0": -20.0, "r²SCAN": -19.9, "PBEsol": -19.4}, "η_in_HSE06": 0.37}, {"nucleus": "¹⁷O", "count": 1, "place_Å": "-0.70 -0.75 -1.68", "from_the_nearest_atom_with_the_most_spin_Å": 1.97, "neighbours": "1 Tc at 1.97 Å and 2 Zr at 2.09 to 2.11 Å", "spin_on_each_atom": {"HSE06": 0.073, "DD-PBE0": 0.076, "r²SCAN": 0.08, "PBEsol": 0.091}, "spin_in_its_sphere_in_HSE06": {"p": 0.035}, "isotropic_a_MHz": {"HSE06": -1.19, "DD-PBE0": -1.17, "r²SCAN": -3.63, "PBEsol": -0.73}, "core's_part_of_a_in_HSE06_MHz": 2.17, "axial_b_MHz": {"HSE06": 2.96, "DD-PBE0": 2.92, "r²SCAN": 2.65, "PBEsol": 2.76}, "principal_values_in_HSE06_MHz": [-6.39, 4.73, -1.91], "axis_of_b_in_HSE06": "0.34 0.20 0.92", "quadrupole_coupling_eQVzz/h_MHz": {"HSE06": -3.13, "DD-PBE0": -3.08, "r²SCAN": -2.98, "PBEsol": -2.75}, "η_in_HSE06": 0.54}, {"nucleus": "¹⁷O", "count": 1, "place_Å": "-1.01 -1.49 0.91", "from_the_nearest_atom_with_the_most_spin_Å": 2.02, "neighbours": "1 Tc at 2.02 Å and 2 Zr at 2.12 to 2.18 Å", "spin_on_each_atom": {"HSE06": 0.087, "DD-PBE0": 0.091, "r²SCAN": 0.096, "PBEsol": 0.11}, "spin_in_its_sphere_in_HSE06": {"p": 0.043}, "isotropic_a_MHz": {"HSE06": 0.25, "DD-PBE0": 0.26, "r²SCAN": -2.96, "PBEsol": 0.9}, "core's_part_of_a_in_HSE06_MHz": 2.66, "axial_b_MHz": {"HSE06": 2.84, "DD-PBE0": 2.83, "r²SCAN": 2.65, "PBEsol": 2.8}, "principal_values_in_HSE06_MHz": [5.93, -4.81, -0.37], "axis_of_b_in_HSE06": "0.46 0.80 -0.39", "quadrupole_coupling_eQVzz/h_MHz": {"HSE06": -3.86, "DD-PBE0": -3.78, "r²SCAN": -3.62, "PBEsol": -3.38}, "η_in_HSE06": 0.25}, {"nucleus": "¹⁷O", "count": 1, "place_Å": "-1.64 1.03 -0.10", "from_the_nearest_atom_with_the_most_spin_Å": 1.94, "neighbours": "1 Tc at 1.94 Å and 2 Zr at 2.07 to 2.18 Å", "spin_on_each_atom": {"HSE06": 0.116, "DD-PBE0": 0.119, "r²SCAN": 0.123, "PBEsol": 0.138}, "spin_in_its_sphere_in_HSE06": {"s": 0.001, "p": 0.062}, "isotropic_a_MHz": {"HSE06": -1.56, "DD-PBE0": -1.45, "r²SCAN": -5.08, "PBEsol": -0.44}, "core's_part_of_a_in_HSE06_MHz": 3.82, "axial_b_MHz": {"HSE06": 3.58, "DD-PBE0": 3.57, "r²SCAN": 3.38, "PBEsol": 3.53}, "principal_values_in_HSE06_MHz": [-5.88, 5.6, -4.41], "axis_of_b_in_HSE06": "0.81 -0.42 0.40", "quadrupole_coupling_eQVzz/h_MHz": {"HSE06": -3.21, "DD-PBE0": -3.13, "r²SCAN": -2.98, "PBEsol": -2.67}, "η_in_HSE06": 0.36}, {"nucleus": "¹⁷O", "count": 1, "place_Å": "1.61 -1.18 -0.72", "from_the_nearest_atom_with_the_most_spin_Å": 2.12, "neighbours": "1 Tc at 2.12 Å and 3 Zr at 2.16 to 2.29 Å", "spin_on_each_atom": {"HSE06": 0.06, "DD-PBE0": 0.061, "r²SCAN": 0.064, "PBEsol": 0.071}, "spin_in_its_sphere_in_HSE06": {"s": 0.001, "p": 0.027}, "isotropic_a_MHz": {"HSE06": -3.31, "DD-PBE0": -3.29, "r²SCAN": -5.47, "PBEsol": -2.74}, "core's_part_of_a_in_HSE06_MHz": 1.61, "axial_b_MHz": {"HSE06": 1.88, "DD-PBE0": 1.88, "r²SCAN": 1.83, "PBEsol": 1.89}, "principal_values_in_HSE06_MHz": [-5.68, -4.71, 0.45], "axis_of_b_in_HSE06": "-0.35 0.35 0.87", "quadrupole_coupling_eQVzz/h_MHz": {"HSE06": -1.93, "DD-PBE0": -1.92, "r²SCAN": -1.93, "PBEsol": -1.85}, "η_in_HSE06": 0.23}, {"nucleus": "⁹¹Zr", "count": 1, "place_Å": "0.53 -2.28 -2.40", "from_the_nearest_atom_with_the_most_spin_Å": 3.36, "neighbours": "7 O at 2.06 to 2.29 Å", "spin_on_each_atom": {"HSE06": 0.007, "DD-PBE0": 0.007, "r²SCAN": 0.009, "PBEsol": 0.013}, "spin_in_its_sphere_in_HSE06": {"s": 0.003, "p": 0.001, "d": 0.004}, "isotropic_a_MHz": {"HSE06": -4.49, "DD-PBE0": -4.75, "r²SCAN": -4.16, "PBEsol": -5.16}, "axial_b_MHz": {"HSE06": -0.48, "DD-PBE0": -0.49, "r²SCAN": -0.47, "PBEsol": -0.56}, "principal_values_in_HSE06_MHz": [-5.44, -4.26, -3.75], "axis_of_b_in_HSE06": "-0.20 0.81 0.56", "quadrupole_coupling_eQVzz/h_MHz": {"HSE06": -27.3, "DD-PBE0": -27.3, "r²SCAN": -27.0, "PBEsol": -27.2}, "η_in_HSE06": 0.12}], "agreement_between_methods": {"about": "Each is against HSE06. The overlap is 1 − Σ|s − s′|/Σ(|s| + |s′|) over all atoms, and is 1 where their spins are the same. The counts and the mean are over the shells above that have a principal value of 5 MHz or more in HSE06, and the mean is of the changes' sizes, in the principal value whose axis lies nearest to that of HSE06's largest. DD-PBE0 has nearly HSE06's share of exact exchange in this host, so their agreement is little test.", "DD-PBE0": {"overlap_of_the_atoms'_spins": 0.99, "shells_with_the_same_sign_of_a": "8 of 8", "same_strongest_shell": true, "mean_change_in_the_largest_principal_value_percent": 2}, "r²SCAN": {"overlap_of_the_atoms'_spins": 0.98, "shells_with_the_same_sign_of_a": "7 of 8", "same_strongest_shell": true, "mean_change_in_the_largest_principal_value_percent": 26}, "PBEsol": {"overlap_of_the_atoms'_spins": 0.94, "shells_with_the_same_sign_of_a": "8 of 8", "same_strongest_shell": true, "mean_change_in_the_largest_principal_value_percent": 16}}, "host_crystal": {"space_group": "P2_1/c", "primitive_cell_Å": ["5.1534 0.0000 -0.0098", "0.0000 5.2249 0.0000", "-0.8617 0.0000 5.2606"], "supercell_matrix": [[-1, -2, -1], [1, -2, 1], [-2, 1, 1]], "nearest_image_Å": 12.5}, "run_times": ["a rough start in PBEsol or PBEsol+U, an HSE06 relaxation, and the couplings in HSE06 and then in the three other methods, in VASP (144 atoms): 10,168 s on 16 vCPUs (AMD EPYC)."]}